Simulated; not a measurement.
{"series": "Core levels after adsorption of SF4 on hydroxylated amorphous oxides", "what_changes": "the oxide", "about": "These values are gathered from the members' own records, and the series may have further members that aren't given here. A pair of members is compared in the methods that have both. The methods disagree on it if two put it in opposite orders, each by more than any stated margin, and it's otherwise too close to tell if one is within that margin. Signs are counted likewise. A percentage is null where the mean size is within the margin. Agreement between methods doesn't show that they're right.", "quantities": [{"quantity": "F 1s binding energy from the clean face's vacuum level, in eV", "methods_and_checks": ["Plane-wave PAW DFT in VASP 6.6.1, as the difference of total energies with and without a core hole, corrected on a surface for the hole's periodic images. Each functional takes the same structure, which r²SCAN+rVV10 in our DFT code relaxed, mostly from a learned potential's proposal. Each element's binding energies are tied to one measured line, so the functionals' agreement on their size shows little, and it's their changes between members that test them. The runs have a frozen core, and on our test molecules r²SCAN's 2p shifts of Al, Si, P and S were on average 6 to 7% larger than all-electron PySCF's, by up to 0.6 eV, and some metals' were off by as large a share or more. A small shift whose initial- and final-state parts nearly cancel can be off by a larger one. A member with unlike atoms of an element gives the sort that its note names. Unless the quantity names an element, that atom can be of another element from one member to the next, as the one that binds comes first. Outside metals each face has its own zero, its vacuum level, so a change of binding energy between faces includes that of their potentials, and spectra wouldn't show it as it stands. Members can differ in their site and coverage, and their own records have the known errors."], "members": [{"member": "amorphous Al₂O₃ with 7.2 OH per nm²", "note": "1s of F in SF4, bonded to Al of the surface; its own record has a doubt; its sort is unchecked against measurements", "r²SCAN": 690.64, "HSE06": 690.6, "PBEsol": 690.6}, {"member": "amorphous HfO₂ with 6.7 OH per nm²", "note": "1s of F in SF4, bonded to S, and to Hf of the surface; its sort is unchecked against measurements", "r²SCAN": 690.09, "HSE06": 690.05, "PBEsol": 690.0}], "agreement": {"margin": 0.1, "all methods": {"on_each_member's_sign": {"agree": 2, "disagree": 0}, "on_each_pair's_order": {"agree": 1, "disagree": 0}}, "HSE06 against r²SCAN": {"on_each_member's_sign": {"agree": 2, "disagree": 0}, "on_each_pair's_order": {"agree": 1, "disagree": 0}, "mean_difference": -0.04, "mean_absolute_difference_as_percent_of_the_mean_size": 0.0, "mean_absolute_difference_in_changes_between_members_as_percent_of_their_mean_size": 0.0}, "PBEsol against r²SCAN": {"on_each_member's_sign": {"agree": 2, "disagree": 0}, "on_each_pair's_order": {"agree": 1, "disagree": 0}, "mean_difference": -0.065, "mean_absolute_difference_as_percent_of_the_mean_size": 0.0, "mean_absolute_difference_in_changes_between_members_as_percent_of_their_mean_size": 9.1}}}, {"quantity": "shift from free SF4's F bonded to S, in eV", "methods_and_checks": ["Plane-wave PAW DFT in VASP 6.6.1, as the difference of total energies with and without a core hole, corrected on a surface for the hole's periodic images. Each functional takes the same structure, which r²SCAN+rVV10 in our DFT code relaxed, mostly from a learned potential's proposal. Each element's binding energies are tied to one measured line, so the functionals' agreement on their size shows little, and it's their changes between members that test them. The runs have a frozen core, and on our test molecules r²SCAN's 2p shifts of Al, Si, P and S were on average 6 to 7% larger than all-electron PySCF's, by up to 0.6 eV, and some metals' were off by as large a share or more. A small shift whose initial- and final-state parts nearly cancel can be off by a larger one. A member with unlike atoms of an element gives the sort that its note names. Unless the quantity names an element, that atom can be of another element from one member to the next, as the one that binds comes first. Outside metals each face has its own zero, its vacuum level, so a change of binding energy between faces includes that of their potentials, and spectra wouldn't show it as it stands. Members can differ in their site and coverage, and their own records have the known errors."], "members": [{"member": "amorphous Al₂O₃ with 7.2 OH per nm²", "note": "1s of F in SF4, bonded to Al of the surface; counted from free SF4's F bonded to S (the one at 692.80 eV in r²SCAN, 1.66 Å from its heavy neighbour); its own record has a doubt; its sort is unchecked against measurements", "r²SCAN": -2.16, "HSE06": -2.15, "PBEsol": -2.22}, {"member": "amorphous HfO₂ with 6.7 OH per nm²", "note": "1s of F in SF4, bonded to S, and to Hf of the surface; counted from free SF4's F bonded to S (the one at 692.80 eV in r²SCAN, 1.66 Å from its heavy neighbour); its sort is unchecked against measurements", "r²SCAN": -2.7, "HSE06": -2.7, "PBEsol": -2.81}], "agreement": {"margin": 0.1, "all methods": {"on_each_member's_sign": {"agree": 2, "disagree": 0}, "on_each_pair's_order": {"agree": 1, "disagree": 0}}, "HSE06 against r²SCAN": {"on_each_member's_sign": {"agree": 2, "disagree": 0}, "on_each_pair's_order": {"agree": 1, "disagree": 0}, "mean_difference": 0.005, "mean_absolute_difference_as_percent_of_the_mean_size": 0.2, "mean_absolute_difference_in_changes_between_members_as_percent_of_their_mean_size": 1.9}, "PBEsol against r²SCAN": {"on_each_member's_sign": {"agree": 2, "disagree": 0}, "on_each_pair's_order": {"agree": 1, "disagree": 0}, "mean_difference": -0.085, "mean_absolute_difference_as_percent_of_the_mean_size": 3.5, "mean_absolute_difference_in_changes_between_members_as_percent_of_their_mean_size": 9.3}}}, {"quantity": "S 2p3/2 binding energy from the clean face's vacuum level, in eV", "methods_and_checks": ["Plane-wave PAW DFT in VASP 6.6.1, as the difference of total energies with and without a core hole, corrected on a surface for the hole's periodic images. Each functional takes the same structure, which r²SCAN+rVV10 in our DFT code relaxed, mostly from a learned potential's proposal. Each element's binding energies are tied to one measured line, so the functionals' agreement on their size shows little, and it's their changes between members that test them. The runs have a frozen core, and on our test molecules r²SCAN's 2p shifts of Al, Si, P and S were on average 6 to 7% larger than all-electron PySCF's, by up to 0.6 eV, and some metals' were off by as large a share or more. A small shift whose initial- and final-state parts nearly cancel can be off by a larger one. A member with unlike atoms of an element gives the sort that its note names. Unless the quantity names an element, that atom can be of another element from one member to the next, as the one that binds comes first. Outside metals each face has its own zero, its vacuum level, so a change of binding energy between faces includes that of their potentials, and spectra wouldn't show it as it stands. Members can differ in their site and coverage, and their own records have the known errors."], "members": [{"member": "amorphous Al₂O₃ with 7.2 OH per nm²", "note": "2p3/2 of S in SF4 (which has no bond to the surface), bonded to 3 F; its own record has a doubt; its sort is unchecked against measurements. Its energy was slow to settle, probably as electrons drifted into a level that the hole pulls down, so every functional's value may include some or all of that transfer. Its values, but for PBEsol's, are from a second start, which stops sooner, with less transfer of electrons, and where a transfer is real the first may be the better.", "PBEsol": 175.95}, {"member": "amorphous HfO₂ with 6.7 OH per nm²", "note": "2p3/2 of S in SF4, bonded to 4 F; its own record has a doubt; its sort is unchecked against measurements. Its energy was slow to settle, probably as electrons drifted into a level that the hole pulls down, so every functional's value may include some or all of that transfer. Its values, but for PBEsol's, are from a second start, which stops sooner, with less transfer of electrons, and where a transfer is real the first may be the better.", "r²SCAN": 174.97, "HSE06": 175.62, "PBEsol": 174.46}]}, {"quantity": "shift from free SF4's S bonded to 4 F, in eV", "methods_and_checks": ["Plane-wave PAW DFT in VASP 6.6.1, as the difference of total energies with and without a core hole, corrected on a surface for the hole's periodic images. Each functional takes the same structure, which r²SCAN+rVV10 in our DFT code relaxed, mostly from a learned potential's proposal. Each element's binding energies are tied to one measured line, so the functionals' agreement on their size shows little, and it's their changes between members that test them. The runs have a frozen core, and on our test molecules r²SCAN's 2p shifts of Al, Si, P and S were on average 6 to 7% larger than all-electron PySCF's, by up to 0.6 eV, and some metals' were off by as large a share or more. A small shift whose initial- and final-state parts nearly cancel can be off by a larger one. A member with unlike atoms of an element gives the sort that its note names. Unless the quantity names an element, that atom can be of another element from one member to the next, as the one that binds comes first. Outside metals each face has its own zero, its vacuum level, so a change of binding energy between faces includes that of their potentials, and spectra wouldn't show it as it stands. Members can differ in their site and coverage, and their own records have the known errors."], "members": [{"member": "amorphous Al₂O₃ with 7.2 OH per nm²", "note": "2p3/2 of S in SF4 (which has no bond to the surface), bonded to 3 F; counted from free SF4's S bonded to 4 F; its own record has a doubt; its sort is unchecked against measurements. Its energy was slow to settle, probably as electrons drifted into a level that the hole pulls down, so every functional's value may include some or all of that transfer. Its values, but for PBEsol's, are from a second start, which stops sooner, with less transfer of electrons, and where a transfer is real the first may be the better.", "PBEsol": -1.09}, {"member": "amorphous HfO₂ with 6.7 OH per nm²", "note": "2p3/2 of S in SF4, bonded to 4 F; counted from free SF4's S bonded to 4 F; its own record has a doubt; its sort is unchecked against measurements. Its energy was slow to settle, probably as electrons drifted into a level that the hole pulls down, so every functional's value may include some or all of that transfer. Its values, but for PBEsol's, are from a second start, which stops sooner, with less transfer of electrons, and where a transfer is real the first may be the better.", "r²SCAN": -2.43, "HSE06": -2.14, "PBEsol": -2.59}]}, {"quantity": "shift from the substrate's own line, of a surface atom that the species has changed, in eV", "methods_and_checks": ["Plane-wave PAW DFT in VASP 6.6.1, as the difference of total energies with and without a core hole, corrected on a surface for the hole's periodic images. Each functional takes the same structure, which r²SCAN+rVV10 in our DFT code relaxed, mostly from a learned potential's proposal. Each element's binding energies are tied to one measured line, so the functionals' agreement on their size shows little, and it's their changes between members that test them. The runs have a frozen core, and on our test molecules r²SCAN's 2p shifts of Al, Si, P and S were on average 6 to 7% larger than all-electron PySCF's, by up to 0.6 eV, and some metals' were off by as large a share or more. A small shift whose initial- and final-state parts nearly cancel can be off by a larger one. A member with unlike atoms of an element gives the sort that its note names. Unless the quantity names an element, that atom can be of another element from one member to the next, as the one that binds comes first. Outside metals each face has its own zero, its vacuum level, so a change of binding energy between faces includes that of their potentials, and spectra wouldn't show it as it stands. Members can differ in their site and coverage, and their own records have the known errors."], "members": [{"member": "amorphous Al₂O₃ with 7.2 OH per nm²", "note": "2p3/2 of surface Al bonded to 5 O, and to F of the species; its own record has a doubt; its sort is unchecked against measurements", "r²SCAN": 0.84, "PBEsol": 0.8}, {"member": "amorphous HfO₂ with 6.7 OH per nm²", "note": "4f7/2 of surface Hf bonded to 6 O, and to F of the species; its sort is unchecked against measurements", "r²SCAN": 0.35, "HSE06": 0.37, "PBEsol": 0.33}]}]}